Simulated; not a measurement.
{"formula": "KH2PO2", "space_group": "C2/c", "property": "relaxed structure and formation energy", "method": {"name": "r²SCAN", "program": "dft", "known_error": "On oxides and halides in our tests, it missed measured formation enthalpies by 0.07 eV per atom and volumes by 1% on average. Its competing phases and elements may have used one too. Put on one zero, their energies agreed within 0.13 meV per atom in nine of ten, but about one magnetic run in fifty ended in another state."}, "notes": ["The hull is built from a list of measured and predicted phases of these elements, in the same method. Most of those were relaxed by a learned potential and then loosely by DFT, which in a few left the potential's cell as it was.", "The formation energy leaves out zero-point energy, which matters with so much hydrogen.", "The formation energy is relative to bcc K, H₂ molecules, black P (measured enthalpies usually start from red P or else from white P, which lies higher) and O₂ molecules.", "Our list of phases has no other structure of this formula, so none was compared.", "The gap in r²SCAN is typically 20 to 30% too narrow, by our tests."], "structure": {"cell": {"a": 7.325, "b": 7.235, "c": 7.164, "beta": 117.08}, "sites": [["K", "4e", 0, 0.1428, 0.25], ["H", "8f", 0.1331, 0.4457, 0.9064], ["P", "4e", 0, 0.6781, 0.25], ["O", "8f", 0.1216, 0.2143, 0.6643]], "relaxed_in": "r²SCAN", "before_relaxation": {"source": "a measured one from the Crystallography Open Database", "space_group": "C2/c", "cell": {"a": 7.313, "b": 7.295, "c": 7.181, "beta": 116.2}, "sites": [["K", "4e", 0, 0.1428, 0.25], ["H", "8f", 0.119, 0.434, 0.888], ["P", "4e", 0, 0.6774, 0.25], ["O", "8f", 0.1173, 0.2173, 0.6605]]}}, "values": {"formation_energy_eV_per_atom": -1.45, "energy_above_hull_meV_per_atom": 35, "cohesive_energy_eV_per_atom": 3.88, "band_gap_eV": 5.71, "gap_is_direct": true, "least_direct_gap_eV": 5.71, "density_g_per_cm3": 2.05, "volume_Å3_per_atom": 14.08, "magnetic_order": "none", "dimensions_of_bonding": 3, "is_polar": false, "nearest_neighbours_Å": {"H–P": 1.42, "P–O": 1.51, "K–O": 2.73}, "neighbours": {"K": "6 O (2 at 2.73, 2 at 2.75 and 2 at 2.89 Å) and 4 H (2 at 3.05 and 2 at 3.17 Å)", "H": "1 P at 1.42 Å and 2 K at 3.05 and 3.17 Å", "P": "2 H at 1.42 Å and 2 O at 1.51 Å (O–P–O 118°)", "O": "1 P at 1.51 Å and 3 K (1 at 2.73, 1 at 2.75 and 1 at 2.89 Å)"}, "shortest_distances_of_other_pairs_Å": {"K–P": 3.36}, "lowest_mixture_of_other_formulas": [{"formula": "K2HPO4", "space_group": "Pna2_1", "share_of_atoms": 0.667, "formation_energy_eV_per_atom": -2.211}, {"formula": "PH3", "space_group": "Pnma", "share_of_atoms": 0.333, "formation_energy_eV_per_atom": -0.032, "structure_is_from": "our own calculations"}], "energy_above_that_mixture_meV_per_atom": 35}, "measured": ["Measured at an unlisted temperature: a = 7.313 Å, b = 7.295 Å, c = 7.181 Å and β = 116.20° (Naumova et al., Acta Crystallographica C, 2004; COD 2013920). The relaxed volume is 1.7% smaller. In the measured cell, the relaxed fractional coordinates put every atom but H within 0.04 Å of its measured place, and every H within 0.16 Å. A measured place of H is often rough, above all where it was found with X-rays, which hardly see H and put it too near the atom that it is bonded to.", "Measured: volume 14.32 Å³/atom (296 K, diffraction)."], "notes_on_the_results": {"notes": ["DFT reaches this structure both by itself and after a learned potential has taken the relaxation's first steps. No distortion of lower symmetry was looked for, except any that an order of spins or orbitals brings, so the crystal may be unstable against one.", "The relaxed crystal is itself among the listed phases, one from the Materials Project, and the Materials Project or the COD lists a sample in its space group.", "No moments survive from a start with parallel spins.", "The band gap is direct, at the zone-boundary point k = (0, 1, 0). Here k is in the reciprocal axes of the conventional cell."]}, "run_times": {"relaxation_and_ground_state": ["r²SCAN single point, 3 runs (12 atoms): from 10 s (75 k-points, spin-polarised) to 14 s (243 k-points) on 4 vCPUs (AMD EPYC), summing to 35 s.", "r²SCAN relaxation, 2 runs (12 atoms, 7 steps): 12 s (32 k-points) and 17 s (60 k-points) on 4 vCPUs (AMD EPYC).", "r²SCAN single point with band energies (12 atoms, 75 k-points, bands at 107 k-points): 7 s on 16 vCPUs (AMD EPYC).", "r²SCAN single point with band energies (12 atoms, 75 k-points, bands at 5 k-points): 6 s on 4 vCPUs (AMD EPYC).", "Together these used 6.5 vCPU-minutes."]}}